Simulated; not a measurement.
{"formula": "TlInSnBr4", "space_group": "Cmcm", "property": "Mössbauer parameters", "of": {"nucleus": "119Sn"}, "method": {"name": "r²SCAN+rVV10", "program": "dft", "known_error": "In our tests its isomer shifts missed 27 measured ones by 0.12 mm/s on average, and its splittings were typically a quarter off, and too large for tin(II)."}, "notes": ["The parameters are for atoms at rest. Velocities are for the γ ray of 23.87 keV. The splitting has the sign of eQVzz, for the excited level's tabulated quadrupole moment Q of −132 mb (Stone, IAEA, INDC(NDS)-0833, 2021).", "The isomer shift is against CaSnO₃ or SnO₂, from the density at the nucleus by a straight line that is fitted to the measured shifts of 27 sites. How well it ranks similar crystals hasn't been tested.", "Spin–orbit coupling is left out, which can move the gradients at and beside Tl, In and Sn. In our tests it moved some heavy elements' by next to nothing, and Bi's in Bi₂Se₃ by over half.", "The remaining notes are on the crystal's structure and ground state.", "Without spin–orbit coupling, the gap in r²SCAN+rVV10 of a halide of Tl or Pb is typically about 10% too narrow.", "With spin–orbit coupling a gap in r²SCAN+rVV10 is usually too narrow, so it needn't be nearer the real one than the gap without."], "values": {"sites": {"Sn": {"isomer_shift_mm_per_s": 4.04, "quadrupole_splitting_mm_per_s": 0.04, "Vzz_1e21_V_per_m2": -0.53, "asymmetry": 0.24, "Vzz_axis": "along b (towards a neighbouring Br)"}}}, "structure": {"cell": {"a": 8.075, "b": 16.119, "c": 8.116}, "sites": [["Tl", "4c", 0, 0.1217, 0.25], ["In", "4c", 0, 0.3911, 0.25], ["Sn", "4c", 0, 0.7537, 0.25], ["Br", "4c", 0, 0.5688, 0.25], ["Br", "4c", 0, 0.9303, 0.25], ["Br", "8d", 0.25, 0.25, 0]], "relaxed_in": "r²SCAN+rVV10", "starting_structure": "a calculated one from the Alexandria database"}, "ground_state": {"method": "r²SCAN+rVV10", "program": "dft", "energy_above_hull_meV_per_atom": 123, "magnetic_order": "none"}, "notes_on_the_results": {"notes": ["By Löwdin's projections, Sn's valence shell holds 1.90 s and 1.56 p electrons, of which the p orbital along the axis of Vzz holds 0.53 electrons, and the two across it 0.52 each on average. These counts move charge from anions to cations, so they compare only between sites with like neighbours, and to about 0.03 electron. In our tests an imbalance of under 0.2 electron followed the gradient poorly. In a few test crystals an s electron was worth about +3.6 mm/s of shift, and a p electron −0.4."]}, "run_times": {"this_property": ["r²SCAN+rVV10 single point with electric field gradients (14 atoms, 90 k-points): 17 s on 16 vCPUs (Intel Xeon).", "r²SCAN+rVV10 single point (14 atoms, 90 k-points): 24 s on 16 vCPUs (Intel Xeon).", "Together these used 11 vCPU-minutes."]}}